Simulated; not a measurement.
{"series": "surface segregation, as the face changes (dopant: Al; its sublattice: cation sites; crystal: GaP; cover: none)", "what_changes": "the face", "about": "These values are gathered from the members' own records, and the series may have further members that aren't given here. A pair of members is compared in the methods that have both. The methods disagree on it if two put it in opposite orders, each by more than any stated margin, and it's otherwise too close to tell if one is within that margin. Signs are counted likewise. A percentage is null where the mean size is within the margin. Agreement between methods doesn't show that they're right.", "quantities": [{"quantity": "the segregation energy from a deep layer to the lowest site in the outermost layer of the atoms that it replaces, with any cover left in place, in eV", "methods_and_checks": ["Plane-wave PAW DFT on slabs in the DFT code, with no zero-point terms. The structures were relaxed with r²SCAN+rVV10, and any other method is a single point on those. This sort of step missed our check against measurements. Against 6 measured segregation enthalpies on Si(001) and Ge(001), r²SCAN+rVV10 was off by 0.29 eV on average (53% of their mean size), and too low in 4. On the same structures the error was 0.30 eV (53%) in HSE06-D3(BJ), 0.26 eV (47%) in rev-vdW-DF2, 0.28 eV (51%) in RPBE. Of 9 differences over 0.3 eV between those cases, r²SCAN+rVV10 had the right sign in 8, and was off by 0.39 eV (72%) on average. The references are all one laboratory's, from growth that may not have reached equilibrium, and no compound was checked. RPBE has no dispersion term, so can put a state that dispersion binds, as it does a large adsorbed molecule, far too high. The methods' agreement is therefore also counted without it. "], "members": [{"member": "(001)-2×4 with mixed dimers", "r²SCAN+rVV10": 0.53, "HSE06-D3(BJ)": 0.54, "rev-vdW-DF2": 0.57, "RPBE": 0.59, "ωB97M-V": 0.53}, {"member": "(110)", "r²SCAN+rVV10": 0.19, "HSE06-D3(BJ)": 0.21, "rev-vdW-DF2": 0.23, "RPBE": 0.26, "ωB97M-V": 0.2}], "agreement": {"margin": 0.03, "all methods but RPBE": {"on_each_member's_sign": {"agree": 2, "disagree": 0}, "on_each_pair's_order": {"agree": 1, "disagree": 0}}, "all methods": {"on_each_member's_sign": {"agree": 2, "disagree": 0}, "on_each_pair's_order": {"agree": 1, "disagree": 0}}, "HSE06-D3(BJ) against r²SCAN+rVV10": {"on_each_member's_sign": {"agree": 2, "disagree": 0}, "on_each_pair's_order": {"agree": 1, "disagree": 0}, "mean_difference": 0.015, "mean_absolute_difference_as_percent_of_the_mean_size": 4.2, "mean_absolute_difference_in_changes_between_members_as_percent_of_their_mean_size": 2.9}, "rev-vdW-DF2 against r²SCAN+rVV10": {"on_each_member's_sign": {"agree": 2, "disagree": 0}, "on_each_pair's_order": {"agree": 1, "disagree": 0}, "mean_difference": 0.04, "mean_absolute_difference_as_percent_of_the_mean_size": 11.1, "mean_absolute_difference_in_changes_between_members_as_percent_of_their_mean_size": 0.0}, "ωB97M-V against r²SCAN+rVV10": {"on_each_member's_sign": {"agree": 2, "disagree": 0}, "on_each_pair's_order": {"agree": 1, "disagree": 0}, "mean_difference": 0.005, "mean_absolute_difference_as_percent_of_the_mean_size": 1.4, "mean_absolute_difference_in_changes_between_members_as_percent_of_their_mean_size": 2.9}, "RPBE against r²SCAN+rVV10": {"on_each_member's_sign": {"agree": 2, "disagree": 0}, "on_each_pair's_order": {"agree": 1, "disagree": 0}, "mean_difference": 0.065, "mean_absolute_difference_as_percent_of_the_mean_size": 18.1, "mean_absolute_difference_in_changes_between_members_as_percent_of_their_mean_size": 2.9}}}, {"quantity": "the segregation energy from a deep layer to the lowest site in the second outermost layer of the atoms that it replaces, with any cover left in place, in eV", "methods_and_checks": ["Plane-wave PAW DFT on slabs in the DFT code, with no zero-point terms. The structures were relaxed with r²SCAN+rVV10, and any other method is a single point on those. This sort of step missed our check against measurements. Against 6 measured segregation enthalpies on Si(001) and Ge(001), r²SCAN+rVV10 was off by 0.29 eV on average (53% of their mean size), and too low in 4. On the same structures the error was 0.30 eV (53%) in HSE06-D3(BJ), 0.26 eV (47%) in rev-vdW-DF2, 0.28 eV (51%) in RPBE. Of 9 differences over 0.3 eV between those cases, r²SCAN+rVV10 had the right sign in 8, and was off by 0.39 eV (72%) on average. The references are all one laboratory's, from growth that may not have reached equilibrium, and no compound was checked. RPBE has no dispersion term, so can put a state that dispersion binds, as it does a large adsorbed molecule, far too high. The methods' agreement is therefore also counted without it. "], "members": [{"member": "(001)-2×4 with mixed dimers", "r²SCAN+rVV10": 0.08, "HSE06-D3(BJ)": 0.08, "rev-vdW-DF2": 0.13, "RPBE": 0.13, "ωB97M-V": 0.07}, {"member": "(110)", "r²SCAN+rVV10": -0.04, "HSE06-D3(BJ)": -0.05, "rev-vdW-DF2": -0.02, "RPBE": -0.03, "ωB97M-V": -0.05}], "agreement": {"margin": 0.03, "all methods but RPBE": {"on_each_member's_sign": {"agree": 1, "disagree": 0, "too_close_to_tell": 1}, "on_each_pair's_order": {"agree": 1, "disagree": 0}}, "all methods": {"on_each_member's_sign": {"agree": 1, "disagree": 0, "too_close_to_tell": 1}, "on_each_pair's_order": {"agree": 1, "disagree": 0}}, "HSE06-D3(BJ) against r²SCAN+rVV10": {"on_each_member's_sign": {"agree": 2, "disagree": 0}, "on_each_pair's_order": {"agree": 1, "disagree": 0}, "mean_difference": -0.005, "mean_absolute_difference_as_percent_of_the_mean_size": 8.3, "mean_absolute_difference_in_changes_between_members_as_percent_of_their_mean_size": 8.3}, "rev-vdW-DF2 against r²SCAN+rVV10": {"on_each_member's_sign": {"agree": 1, "disagree": 0, "too_close_to_tell": 1}, "on_each_pair's_order": {"agree": 1, "disagree": 0}, "mean_difference": 0.035, "mean_absolute_difference_as_percent_of_the_mean_size": 58.3, "mean_absolute_difference_in_changes_between_members_as_percent_of_their_mean_size": 25.0}, "ωB97M-V against r²SCAN+rVV10": {"on_each_member's_sign": {"agree": 2, "disagree": 0}, "on_each_pair's_order": {"agree": 1, "disagree": 0}, "mean_difference": -0.01, "mean_absolute_difference_as_percent_of_the_mean_size": 16.7, "mean_absolute_difference_in_changes_between_members_as_percent_of_their_mean_size": 0.0}, "RPBE against r²SCAN+rVV10": {"on_each_member's_sign": {"agree": 1, "disagree": 0, "too_close_to_tell": 1}, "on_each_pair's_order": {"agree": 1, "disagree": 0}, "mean_difference": 0.03, "mean_absolute_difference_as_percent_of_the_mean_size": 50.0, "mean_absolute_difference_in_changes_between_members_as_percent_of_their_mean_size": 33.3}}}]}